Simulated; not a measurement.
{"step": "MoOCl4* → MoCl4* + O*", "covered_by": "Zn*, 16 in the cell, or 14.3 a nm²", "face": "Mo(110)", "about": "Part of a network of reactions for the thermal atomic layer deposition of Mo on itself. The slab was cut from the crystal at rev-vdW-DF2's lattice (a = 3.149 Å), and is 6.7 Å thick, with its lowest 50% of atoms held. In rev-vdW-DF2's tests of this slab with Cl, CO and an adatom, a finer k-mesh than the energies' moved an energy of adsorption by up to 0.03 eV (1.5%), a wider cell (where the site was the same) by 0.02 eV (0.8%), and more held layers by 0.02 eV (0.9%), where the percentages are of those energies' mean size. ", "method": "Plane-wave PAW DFT in our DFT code. rev-vdW-DF2 made the structures and vibrations, from starts that learned potentials proposed, and r²SCAN+rVV10, optB88-vdW and RPBE are single points on those structures. optB88-vdW is close kin to rev-vdW-DF2, so their agreement shows little. RPBE has no dispersion, so it binds large fragments too weakly, to the slab and to each other. A star marks what is adsorbed. Energies are electronic, with no zero-point energy unless they say so. PET-MAD ran with D3 dispersion. The slab is Mo64, with its lowest 32 atoms held, in a cell of 1.12 nm² by 27.5 Å, with a dipole correction. Its k-mesh is 2×2 shifted for structures and 3×3 for energies, which are extrapolated from a Gaussian smearing of 0.2 eV. Each energy had a search for lower electronic states. rev-vdW-DF2's also tested for a magnet, and the other methods have spin only where it found one. In a bond or a structure the slab's atoms are marked (s) and the layer's (l), and z is from the slab's highest atom under the layer alone. Atoms count as bonded within 1.22 times the sum of their covalent radii plus 0.1 Å, and hollows of different stacking aren't told apart. Wavenumbers are with the slab held still, so by the reduced mass the stretch of a bond to one of its atoms is too low, by up to about half where that atom is much the lighter. The layer is held still too, so the stretch of a heavy atom's bond to one of its light atoms can be several times too low. The layer serves as the surface. Its atoms stay near their places in the lowest arrangement found in which all touch the slab, and none of the slab's moves by over about 1.8 Å. Each energy is taken against that layer alone. Whatever the equation names is added to the whole layer. Whether such a layer would form, or last at a process's temperature, isn't tested here. Each reactant and product is at its lowest found, in a cell of its own with the whole layer. But MoOCl4* was sought by landing the free molecule, so a lower form may lie behind a barrier. A path may pass through such a form, and the values still count from the given one.", "the_layer_alone_in_rev-vdW-DF2": {"copies_by_their_bonds": {"Zn to 4 Mo": 16}, "contacts_of_bonding_length_between_copies": {"Zn–Zn": 32}}, "search": "The learned potential PET-MAD began 36 scans and 80 guesses with the bonds half made, and refined the lowest. DFT tried 2 of its lowest paths, and a lower one may exist. Moves between sites are taken to be faster than the step.", "known_errors": ["Against 15 barriers of small molecules on Ru, Rh, Ir and NiAl, derived from measurements (three are those of functionals that match molecular beams, one of them RPBE), the mean absolute error was 0.41 eV (46% of the mean size) in rev-vdW-DF2, 0.50 (55%) in r²SCAN+rVV10, 0.35 (39%) in optB88-vdW and 0.16 (18%) in RPBE. On average rev-vdW-DF2 put the 7 from the gas 0.56 eV (77%) too low, the 5 splittings on the surface 0.29 eV (31%) too low and the 3 recombinations 0.28 eV (22%) too high. In rev-vdW-DF2, 29 differences between them of over 0.2 eV (0.87 on average) were 58% off, and 86% had the right sign. So rev-vdW-DF2 missed our pass mark (0.2 eV and 25%, with differences under 50% off and 85% right in sign). RPBE met it. Trends between faces are barely tested. No measured case had a halogen, a precursor or a large ligand, or was on Mo or a silicide.", "In all 26 whole reactions that were checked against tabulated enthalpies (of metal halides, carbonyls and RuO₄), all four methods put the way from the gaseous precursor to the film too far uphill, by a mean 1.6 to 1.9 eV a molecule (47% to 57% of the mean size). Their spread doesn't show this error, and how it's shared among the steps is unknown.", "That check is of clean faces. Among spectators only two values were checked, water's binding among O on Ru and CO's barrier to burning among O on Rh (with 0.44 of a layer, against the measured 0.5), and the mean absolute error was 0.18 eV (20% of the mean size) in rev-vdW-DF2, 0.33 (37%) in r²SCAN+rVV10, 0.18 (21%) in optB88-vdW and 0.27 (30%) in RPBE. These are too few for a pass.", "A lower arrangement may exist. A fragment that is no step's reactant has seldom had such a start.", "Of 161 random states and tops on covered faces, a search twice as long from another seed found one lower by over 0.1 eV for 29 (18%), by 1.12 eV at most, and only a higher one for 25. It found one for 1 of the 2 that had none.", "In 14 random cases with no spin in the narrower cells, VASP's r²SCAN+rVV10 gave the saddles' heights over their two ends within 0.008 eV of this program's on average (1.0% of their mean size), and 0.04 eV at worst."], "outcome": "On the lowest proposed path DFT couldn't converge this step's saddle, so the barrier is only an estimate, which may be too high or too low. The top is no stationary point: DFT relaxed it with its reacting coordinates held where PET-MAD's path was highest, and with springs on any other bond within the adsorbate that was about to part. ", "top_above_the_reactants_eV": {"clean": {"rev-vdW-DF2": 0.16, "r²SCAN+rVV10": 0.18, "optB88-vdW": 0.12, "RPBE": 0.12}}, "top_above_the_free_molecule_eV": {"clean": {"rev-vdW-DF2": -5.92, "r²SCAN+rVV10": -6.61, "optB88-vdW": -5.86, "RPBE": -3.76}}, "in_rev-vdW-DF2": {"apart": {"MoOCl4*": "Cl to 1 Zn (×4)", "MoCl4*": "Mo to 1 Zn; Cl to 1 Zn (×4)"}, "at_the_top": {"bonds_to_the_slab_Å": {"Mo1–Zn(l)": [2.75, 2.75, 2.91], "Cl2–Zn(l)": [2.48], "Cl3–Zn(l)": [2.5], "Cl4–Zn(l)": [2.46], "O6–Zn(l)": [1.97, 1.97, 2.03]}, "own_bonds_Å": {"Mo1–Cl2": 2.5, "Mo1–Cl3": 2.44, "Mo1–Cl4": 2.4, "Mo1–Cl5": 2.27}, "bader_charge_e": -1.91, "bader_charges_e": {"Mo1": 1.28, "Cl2": -0.57, "Cl3": -0.55, "Cl4": -0.53, "Cl5": -0.45, "O6": -1.09}, "work_function_eV": {"the_layer_alone": 4.59, "with_it": 5.39}, "moment_of_the_cell_μB": 2.37, "wavenumbers_cm-1": "38i 28 41 57 84 101 112 136 145 154 166 224 241 271 283 343 375 390"}}, "notes": ["MoOCl4* is bound differently on the clean face (Mo to 4 Mo; Cl to 3 Mo (×2); Cl to 2 Mo; O to 3 Mo), so the two faces' values are of unlike states.", "MoOCl4* is taken as it lands from the gas, with no full bond from its Mo to the slab. A form with one may be much lower, and may be the one in which it lands on another face."], "doubts": ["Some of these results are doubtful; see the notes after them."], "notes_on_the_results": {"doubts": ["In rev-vdW-DF2 2 of 4 starts of MoOCl4* on the clean face didn't stay as they were. The lowest of those became MoOCl2* + 2 Cl*, 1.17 eV below the given state, which may be short-lived.", "On PET-MAD 63 of 64 starts of MoOCl4* on the clean face broke up, so it may split as it lands. Its state is only the lowest that stayed whole.", "In rev-vdW-DF2 4 of 5 starts of MoCl4* on the clean face didn't stay as they were. The lowest of those became MoCl2* + 2 Cl*, 0.98 eV below the given state, which may be short-lived.", "On PET-MAD 63 of 64 starts of MoCl4* on the clean face broke up, so it may split as it lands. Its state is only the lowest that stayed whole."]}, "run_times": ["a search for a fragment's layers with the learned potential PET-MAD (89 atoms): 1,170 s on 16 vCPUs (AMD EPYC).", "anneals by molecular dynamics, and relaxations with a learned potential, and not DFT (80 atoms): 114 s on one shared H100.", "relaxations with a learned potential, and not DFT (80 atoms): 1 s on one shared H100.", "rev-vdW-DF2 relaxation of a slab in our DFT code, 2 runs (80 atoms): 41 to 100 s each on 16 vCPUs (AMD EPYC).", "rev-vdW-DF2 single point on a slab in our DFT code, with a search for lower electronic states, 4 runs (80 to 86 atoms): 30 to 548 s each on 16 vCPUs (AMD EPYC).", "a search for a fragment's poses with the learned potential PET-MAD (86 atoms): 356 s on 16 vCPUs (AMD EPYC).", "a search for a step's saddles with the learned potential PET-MAD (86 atoms): 3,055 s on 16 vCPUs (AMD EPYC).", "rev-vdW-DF2 search for a saddle and its ends in our DFT code, with the learned potential PET-MAD choosing the steps (86 atoms): 5,799 s on 16 vCPUs (Intel Xeon).", "r²SCAN+rVV10 single point on a slab in our DFT code, with a search for lower electronic states, 2 runs (80 to 86 atoms): 274 to 971 s each on 16 vCPUs (Intel Xeon).", "optB88-vdW single point on a slab in our DFT code, with a search for lower electronic states, 2 runs (80 to 86 atoms): 66 to 317 s each on 16 vCPUs (AMD EPYC).", "RPBE single point on a slab in our DFT code, with a search for lower electronic states, 2 runs (80 to 86 atoms): 69 to 309 s each on 16 vCPUs (AMD EPYC).", "rev-vdW-DF2 force constants of an adsorbate by finite differences in our DFT code (86 atoms): 1,301 s on 16 vCPUs (AMD EPYC)."]}